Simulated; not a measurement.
{"formula": "V6NiAs", "space_group": "Pm-3", "property": "magnetocrystalline anisotropy and orbital moments", "method": {"name": "r²SCAN with spin–orbit coupling, by second variation with a local stand-in for r²SCAN's exchange–correlation kernel in the spins' response", "program": "dft", "known_error": "We haven't tested its orbital moments against measurements."}, "notes": ["Orbital moments are means over a site's atoms, within atomic spheres, in second variation, and positive where parallel to the atom's spin.", "The finest k-mesh has 432 points, with 67 empty bands and a smearing of 0.1 eV."], "caution": "The crystal's structure or ground state is in some doubt; see the notes after the results.", "structure": {"cell": {"a": 4.686}, "sites": [["V", "6f", 0.2463, 0, 0.5], ["Ni", "1a", 0, 0, 0], ["As", "1b", 0.5, 0.5, 0.5]], "relaxed_in": "r²SCAN", "starting_structure": "a calculated one from the Open Quantum Materials Database"}, "values": {"anisotropy_constant_MJ_per_m3": null, "spin_magnetisation_T": 0.37, "orbital_moments_μB": {"spins along a": {"V": -0.004, "Ni": 0.028}}}, "ground_state": {"method": "r²SCAN", "program": "dft", "energy_above_hull_meV_per_atom": 50, "magnetic_order": "ferromagnetic"}, "notes_on_the_results": {"notes": ["Spin–orbit coupling is added to the collinear state by second variation. In r²SCAN the spin moments within atomic spheres are V 0.36, Ni 0.49 μB.", "The crystal and its order are cubic, so to second order in the coupling no direction is favoured. The fourth-order constant that is left isn't calculated. In a metal it is usually some hundredths of a MJ/m³, but can be much more where an atom has a large orbital moment.", "The remaining notes are on the crystal's structure and ground state.", "DFT often gives a metal weak moments that the real one lacks, so this one's may not be real."]}, "run_times": {"this_property": ["r²SCAN single point with force-theorem magnetic anisotropy (8 atoms, 432 k-points, spin-polarised): 50 s on 4 vCPUs (AMD EPYC)."]}}